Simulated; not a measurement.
{"formula": "C2H6O6P2Pu", "space_group": "P2_1/c", "property": "orbital make-up of the electronic states", "method": {"name": "r²SCAN+rVV10, with Löwdin's projections of the states", "program": "our DFT code", "known_error": "In our tests on 61 crystals, our DFT code and VASP agreed within 0.05 eV on a centre and 1 point on a share nine times in ten, but another choice of orbitals often changes a share by 10 to 60% of itself, and typically moves a centre by 0.1 eV, or by 0.3 for an early metal's d and 0.7 for a metal's p."}, "notes": ["Our DFT code projects the states on free atoms' orbitals, made orthogonal by Löwdin's method, and our own script averages over energy, so counts and shares are approximate.", "A shell's centre is the mean energy of the middle 80% of its filled states, over all its element's atoms, and its marks are the means around their 10% and 90% points. Its count includes its share of the bonds, so a formally empty shell has one too.", "What a shell has below the lowest energy that is counted, as in the 2s bands of N, O and F, is left out, so its count can be short.", "Energies are from the valence-band top, and states are counted down to −12 eV. A shell may have gaps between its marks, so its centre is a mean and needn't be a level. Weight in a distant band can pull a mark far out, and the centre too.", "In reality the 5f states of Pu are much changed by spin–orbit coupling and by correlation, which are left out, so their figures are only a rough guide.", "The shares of the highest filled and the lowest empty state are means over any states that are degenerate with them. Those within 0.3 eV can differ, since a flatter band nearby can outweigh that state.", "The rest of the states lies in shells that aren't named, such as most elements' outer s, or in no orbital, as between the atoms. Most metals' empty p shells aren't projected on, so their neighbours' counts and shares take in part of that weight.", "The d shell of Pu is wide enough to take in part of the neighbours' states, so its weight in the filled states can be too high.", "The remaining notes are on the crystal's structure and ground state.", "A partly filled 5f shell has several states in r²SCAN, and a calculation can end in one that is up to 0.1 eV per atom above the lowest, with another gap and another ranking of the magnetic orders.", "r²SCAN puts the filled 5f levels of plutonium too high and the empty ones too low, so the real gap may be much wider than r²SCAN's.", "r²SCAN+rVV10 can choose the wrong magnetic order, or give one to a crystal that really has none."], "caution": "The crystal's structure or ground state is in some doubt; see the notes after the results.", "values": {"filled_shells": {"Pu 6d": {"electrons_per_atom": 1.4, "centre_eV": -4.29, "lower_mark_eV": -7.6, "upper_mark_eV": -2.1}, "Pu 5f": {"electrons_per_atom": 4.7, "centre_eV": -1.01, "lower_mark_eV": -3.6, "upper_mark_eV": -0.1}, "H 1s": {"electrons_per_atom": 0.6, "centre_eV": -4.63, "lower_mark_eV": -6.3, "upper_mark_eV": -3.0}, "C 2p": {"electrons_per_atom": 3.6, "centre_eV": -4.41, "lower_mark_eV": -6.1, "upper_mark_eV": -2.0}, "P 3p": {"electrons_per_atom": 1.1, "centre_eV": -5.47, "lower_mark_eV": -6.3, "upper_mark_eV": -3.6}, "O 2p": {"electrons_per_atom": 4.9, "centre_eV": -3.27, "lower_mark_eV": -6.5, "upper_mark_eV": -1.4}}, "shares_within_0.3_eV_of_the_valence_band_top_percent": {"Pu 5f": 73, "O 2p": 23, "C 2p": 1, "the rest": 3}, "shares_within_0.3_eV_of_the_conduction_band_bottom_percent": {"Pu 5f": 90, "O 2p": 6, "the rest": 2}, "shares_of_the_highest_filled_state_percent": {"Pu 5f": 60, "O 2p": 37, "the rest": 2}, "shares_of_the_lowest_empty_state_percent": {"Pu 5f": 91, "O 2p": 5, "the rest": 3}, "other_spins_edge_below_the_valence_band_top_eV": 1.03, "other_spins_edge_above_the_conduction_band_bottom_eV": 0.97, "top_and_bottom_have_opposite_spins": false}, "structure": {"cell": {"a": 7.982, "b": 10.552, "c": 9.356, "beta": 93.16}, "sites": [["Pu", "4e", 0.0887, 0.0994, 0.2712], ["H", "4e", 0.3467, 0.682, 0.9437], ["H", "4e", 0.3629, 0.0436, 0.8436], ["H", "4e", 0.367, 0.5741, 0.2083], ["H", "4e", 0.4498, 0.7583, 0.6029], ["H", "4e", 0.4452, 0.6668, 0.4449], ["H", "4e", 0.4897, 0.5547, 0.7914], ["C", "4e", 0.3734, 0.7327, 0.5071], ["C", "4e", 0.3832, 0.0265, 0.7308], ["P", "4e", 0.1795, 0.6628, 0.5522], ["P", "4e", 0.2323, 0.1155, 0.6258], ["O", "4e", 0.0562, 0.0647, 0.6523], ["O", "4e", 0.0737, 0.7344, 0.1195], ["O", "4e", 0.0923, 0.612, 0.414], ["O", "4e", 0.2208, 0.5539, 0.6571], ["O", "4e", 0.2487, 0.2545, 0.6742], ["O", "4e", 0.2669, 0.1015, 0.4667]], "relaxed_in": "r²SCAN+rVV10", "starting_structure": "a measured one from the Crystallography Open Database"}, "ground_state": {"method": "r²SCAN+rVV10", "program": "our DFT code", "energy_above_hull_meV_per_atom": 35, "magnetic_order": "ferromagnetic", "kind_of_order_is_decided_in_this_method": false}, "notes_on_the_results": {"notes": ["The remaining notes are on the crystal's structure and ground state.", "The ground state's moments on plutonium are the spins alone, without the orbital moments that spin–orbit coupling brings. The real moments on plutonium, and their order, may be quite different, or they may vanish.", "The magnetic order is undecided, since the lowest states are too close to rank with confidence."]}, "run_times": {"this_property": ["Our DFT code, r²SCAN+rVV10 single point with density of states (68 atoms, 36 k-points, 252-point k-mesh for the density of states, spin-polarised): 19 min on 16 vCPUs (AMD EPYC)."]}}